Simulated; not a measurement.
{"formula": "Ru2RhPt", "space_group": "Pmma", "property": "optical response and colour of a metal", "method": {"name": "r²SCAN", "program": "dft", "known_error": "In our tests on 21 metals, its reflectance near 633 nm missed the measured one by 4 percentage points in the median, but by 19 to 28 in copper, TiN and AuAl₂, and in an earlier test by 38 in VN."}, "notes": ["The spectrum is that of independent particles, without local fields or spin–orbit coupling. The free electrons' damping isn't calculated, but taken as 0.1 eV. The transitions between bands are smeared by 0.1 eV, and their lifetimes, which would smooth peaks and dips, are left out.", "A reflectance is a flat surface's at normal incidence, and the colour is that of its mirror reflection in daylight. They and ε are means over polarisations. The film is free-standing and has that mean ε, and the sunlight is AM1.5G. The sphere is far smaller than the wavelength, and a value for a range is a mean over photon energy.", "The lowest plasmon is taken as the first energy at which ε₁ rises through zero with an ε₂ under 2, or under 5 if that zero is sharp. The strongest peak of energy loss can lie far higher. Over 8 eV ε₁ often grazes zero, so the plasmon can be many eV wide, and another zero could have counted. Its energy hasn't been tested against measurement."], "values": {"unscreened_plasma_energy_of_free_electrons_eV": 7.85, "least_unscreened_plasma_energy_over_polarisations_eV": 6.67, "polarisation_of_plasmon_and_onset": "along a", "lowest_plasmon_eV": 9.27, "interband_onset_eV": null, "reflectance_percent": {"450 nm": 75, "550 nm": 78, "633 nm": 80, "650 nm": 80}, "permittivity_at_633_nm": {"ε1": -33, "ε2": 36}, "interband_ε2": {"0.5 eV": 173, "0.75 eV": 108, "1 eV": 93, "1.25 eV": 70, "1.5 eV": 52, "2 eV": 34, "3 eV": 19, "5 eV": 4.6}, "plasmonic_quality_−ε1/ε2_at_633_nm": 0.92, "colour_CIELAB": {"L*": 91, "a*": 0, "b*": 2, "C*": 2}, "sunlight_absorbed_by_an_opaque_piece_percent": 19, "daylight_through_a_10_nm_film_percent": 9, "width_of_hyperbolic_range_eV": 0.0, "absorption_of_a_small_sphere_in_water_um2_per_um3": {"400 to 700 nm": 6.5, "700 to 1350 nm": 1.4}, "mean_interband_ε2_from_800_to_2500_nm": 92}, "structure": {"cell": {"a": 3.811, "b": 3.815, "c": 7.696}, "sites": [["Ru", "2e", 0.25, 0, 0.1177], ["Ru", "2f", 0.25, 0.5, 0.8826], ["Rh", "2e", 0.25, 0, 0.6318], ["Pt", "2f", 0.25, 0.5, 0.3688]], "relaxed_in": "r²SCAN", "starting_structure": "a calculated one from the Alexandria database"}, "ground_state": {"method": "r²SCAN", "program": "dft", "energy_above_hull_meV_per_atom": 16, "magnetic_order": "none"}, "notes_on_the_results": {"notes": ["The free electrons' plasma energy is 7.85 eV (8.5 along a, 8.3 along b and 6.7 along c). The plasmon is given for light polarised along a, where the crystal conducts best. With the transitions between bands, the lowest plasmon lies at 9.27 eV, where that polarisation's ε₁ rises through zero and ε₂, with the free electrons' part, is 2.0.", "For light polarised along a, the ε₂ of the transitions between bands is already over 1 at 0.3 eV, the lowest energy that is looked at, so no onset is given. A clear window, in which it stays under 1 just above the plasmon, is looked for only where the plasmon lies under 5 eV.", "At 633 nm, depending on the polarisation, it reflects 80% along a, 81% along b and 79% along c, a contrast of 3 points by the unrounded values.", "The absorption of a small sphere of it in water has no strong, clear peak between 0.5 and 5 eV, but rises to 57 μm² per μm³ by 5 eV. The sphere's plasmon needs ε₁ near −3.5 and a small ε₂."]}, "run_times": {"this_property": ["r²SCAN single point with independent-particle optics (8 atoms, 512 k-points, 147 bands, k·p interpolation between the k-points): 3.0 min on 4 vCPUs (AMD EPYC)."]}}